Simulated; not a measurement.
{"material": "amorphous SiO₂/largely crystalline HfO₂ with an oxide layer of 75% V and 25% Ge", "family": "dipole layers between amorphous silica and largely crystalline hafnia", "design": {"dopant": "Ge", "codopant": "V", "share": 75}, "added_cations_1e14_per_cm2": {"Ge": 1.81, "V": 5.44}, "method": "Learned potentials made this structure. NEP89 quenched the two films, and PET-MAD relaxed them, and then, with every mass set to 25 u, melted the middle of the stack at 5000 K, held it at 3200 K for 4.5 ps, cooled it to 1400 K in 9 ps and then to 100 K, and relaxed it. r²SCAN at 500 eV (PAW, Γ point, dipole correction) then relaxed it for up to 12 steps, towards 0.12 eV/Å. Atoms tagged 0 stayed where the potentials put them, and those tagged 2 moved as one body. The undoped stacks' and crystalline oxides' values were calculated beforehand in the DFT code, with the same PAW files. A threshold shift is the vacuum step of a blank, which is the same stack with a layer of HfO₂, less this stack's.", "check_against_measurements": "This method missed its check: for six elements, differences between mean shifts were 0.32 V off, where 0.25 was allowed and predicting no change gives 0.44. That supports a large change's direction, and not its size. The other quantities are unchecked. No measured shift was compared for Ge. No measured shift was compared for V.", "limits": "There is no silicon channel, gate metal or fixed charge, and the layer was put at the interface by hand. The potentials have no explicit long-range electrostatics. PET-MAD's energies favour large dipoles more than r²SCAN's do, so it probably exaggerates differences between layers. The slab's free faces can set its gap. The melt's height is fixed by an assumed volume for each oxide, which the added thickness mostly repeats.", "note": "This is one small glass. Its step scatters from glass to glass by 0.6 to 1.2 V, depending on the layer, so only the mean of many is a prediction. A state's shares are as the DFT code divides it among the atoms, and another division would give other shares.", "zero_of_the_shifts": "The blank only adds HfO₂ to HfO₂, which should shift nothing, yet its vacuum step lies 0.26 ± 0.05 V from that of the stack with no layer, for an unknown cause. So the zero of these shifts is unsure by about that much, and those from the blank were mostly more negative than the measured ones.", "threshold_shift_of_all_cells_V": {"mean": -0.283, "standard_error": 0.065, "cells": 126, "mean_from_the_stack_with_no_layer": -0.012}, "r2SCAN": {"vacuum_step_hafnia_less_silica_eV": -0.989, "slab_gap_eV": 1.798, "highest_filled_state_shares": {"Si": 0.0, "O": 0.96, "Hf": 0.04, "Ge": 0.0, "V": 0.0}, "lowest_empty_state_shares": {"Si": 0.01, "O": 0.24, "Hf": 0.02, "Ge": 0.0, "V": 0.73}, "threshold_shift_V": -1.033, "largest_force_left_eV_per_angstrom": 0.101, "dopants": {"Ge": {"effective_coordination_number": 3.8, "oxygen_bond_angstrom": 1.768, "share_of_its_oxygens_on_Si": 0.12, "share_of_its_oxygens_on_Hf": 0.75}, "V": {"effective_coordination_number": 3.93, "oxygen_bond_angstrom": 1.715, "share_of_its_oxygens_on_Si": 0.3, "share_of_its_oxygens_on_Hf": 0.52}}, "Si_O_Si_bridges": 42, "oxygens_on_one_Si": 12, "O_O_bonds": 0}, "structure_from_the_learned_potentials": {"cell_angstrom": [10.5, 10.5, 30.0], "elements": "Si O Si O Si O Si Si O O O Si O Si O O O Si O O O O Si O Si O O O O Si O O O O O O Si Si Si Si Si O O O O O Si O O O O O O O O O Si O O O Si Si O O O Si O Si O O Si Si O O Hf Hf O O Hf O Hf O O O O Hf Hf O Hf O Hf O O Hf O O O O O Hf O Hf O O O O Hf O O O O Hf O O Hf O O Hf Hf O O Hf O Hf Hf O Hf O O O Hf O O O Hf O O O O O O Hf Hf O Ge O V O O O O O O O V O O O O O O V O V O O V Ge O O V", "tags": "010100001111110111111101100110010010111010000111100000100001010011010010121221122121122112221112211121211111221211112211122212121221221222121222111111111111111111111111111", "positions_angstrom": [[3.743, 9.258, 7.355], [4.949, 3.315, 11.19], [0.996, 9.025, 6.513], [2.125, 2.465, 9.851], [5.669, 6.847, 7.521], [3.729, 0.395, 7.568], [1.188, 6.043, 6.194], [9.689, 3.949, 5.963], [8.06, 8.658, 12.225], [1.116, 7.206, 13.271], [10.385, 2.376, 17.794], [8.713, 1.114, 9.411], [1.675, 7.941, 10.65], [2.046, 4.044, 10.229], [6.398, 7.084, 8.946], [8.895, 6.364, 13.423], [2.927, 0.806, 16.281], [3.84, 3.252, 14.483], [0.558, 4.584, 9.856], [8.92, 10.233, 10.249], [4.602, 2.168, 13.553], [1.349, 1.489, 12.124], [3.985, 4.706, 6.315], [8.753, 0.753, 12.684], [1.574, 0.073, 15.726], [5.349, 4.508, 5.39], [6.988, 3.467, 7.223], [8.632, 2.275, 10.564], [3.82, 0.953, 11.338], [10.188, 5.199, 8.628], [9.614, 4.097, 7.59], [0.07, 9.402, 12.204], [8.946, 6.193, 8.913], [3.477, 3.138, 6.554], [2.036, 4.11, 11.878], [4.702, 2.614, 8.636], [4.966, 1.915, 11.984], [8.505, 7.098, 12.052], [4.906, 3.871, 9.674], [4.295, 1.884, 7.251], [7.89, 1.98, 12.018], [2.595, 9.152, 6.206], [4.532, 5.652, 7.566], [8.241, 4.316, 5.257], [0.747, 9.041, 8.124], [3.439, 4.687, 9.688], [0.628, 7.901, 11.887], [7.47, 6.238, 11.173], [9.9, 7.093, 11.225], [8.18, 1.117, 6.219], [0.695, 7.567, 5.847], [9.844, 1.242, 8.228], [0.072, 10.287, 6.025], [0.232, 5.026, 5.376], [1.741, 10.436, 10.026], [2.716, 5.594, 5.79], [6.854, 4.629, 6.072], [5.634, 1.477, 6.439], [7.288, 1.22, 8.63], [6.423, 1.273, 11.797], [9.772, 1.103, 6.577], [9.06, 9.9, 11.854], [5.046, 8.304, 7.018], [3.22, 8.6, 8.748], [6.354, 4.642, 9.489], [7.362, 5.959, 9.594], [6.85, 6.189, 6.582], [1.789, 8.963, 9.395], [0.929, 5.877, 7.805], [10.278, 2.436, 5.779], [2.306, 1.176, 10.816], [7.044, 1.832, 7.134], [4.392, 6.411, 18.806], [3.169, 3.087, 22.73], [3.338, 9.963, 20.525], [1.92, 6.579, 24.316], [6.024, 4.833, 24.74], [3.983, 3.228, 18.998], [3.423, 6.553, 20.552], [0.774, 4.83, 24.743], [1.921, 3.081, 24.316], [4.519, 1.477, 20.907], [8.419, 3.08, 22.731], [10.106, 9.988, 19.134], [4.063, 4.747, 21.138], [9.832, 8.329, 23.212], [7.171, 3.082, 24.317], [7.72, 4.871, 15.922], [2.971, 2.968, 20.697], [0.776, 8.33, 24.737], [4.583, 8.333, 23.212], [5.698, 10.083, 22.927], [4.244, 3.34, 16.01], [4.005, 4.647, 17.508], [1.992, 1.089, 20.95], [0.776, 1.332, 24.739], [8.418, 6.584, 22.73], [1.658, 5.729, 19.947], [6.112, 4.096, 17.965], [6.072, 7.831, 19.082], [3.217, 4.835, 24.688], [0.307, 7.261, 20.263], [0.446, 6.578, 22.927], [8.716, 4.854, 18.489], [6.984, 6.472, 20.205], [9.504, 8.396, 21.166], [8.508, 10.13, 20.488], [8.817, 2.696, 15.46], [0.449, 3.082, 22.926], [3.167, 10.081, 22.729], [7.043, 0.836, 19.941], [9.833, 4.829, 23.213], [4.829, 5.934, 16.043], [2.63, 0.362, 18.76], [0.595, 1.205, 19.509], [3.999, 4.729, 13.77], [8.468, 1.335, 24.688], [1.92, 10.08, 24.314], [9.599, 8.877, 17.407], [1.155, 3.214, 19.79], [7.769, 8.908, 18.88], [9.834, 1.332, 23.213], [6.025, 1.331, 24.742], [7.169, 6.582, 24.315], [5.919, 2.352, 19.52], [3.218, 8.332, 24.687], [0.472, 4.611, 18.55], [3.217, 1.333, 24.682], [9.724, 1.221, 20.956], [8.465, 4.833, 24.685], [4.583, 4.833, 23.213], [9.716, 5.301, 20.789], [8.468, 8.332, 24.688], [8.417, 10.083, 22.731], [8.655, 4.522, 14.159], [5.697, 3.082, 22.928], [3.168, 6.582, 22.73], [6.026, 8.334, 24.739], [10.298, 7.126, 18.41], [0.444, 10.08, 22.927], [7.087, 3.674, 20.418], [4.585, 1.332, 23.211], [7.171, 10.082, 24.318], [5.697, 6.584, 22.925], [8.039, 5.103, 20.279], [8.812, 0.23, 16.693], [4.988, 6.02, 14.368], [0.486, 1.137, 15.165], [10.218, 3.484, 13.168], [2.197, 9.603, 14.532], [2.045, 8.337, 20.444], [2.021, 7.128, 15.697], [9.79, 7.947, 15.658], [4.041, 9.007, 16.4], [3.942, 0.084, 17.579], [4.273, 7.656, 13.965], [10.394, 5.195, 15.213], [6.862, 6.867, 17.481], [4.609, 8.243, 21.037], [6.5, 5.684, 13.902], [5.164, 1.171, 17.769], [7.304, 5.219, 17.445], [2.215, 3.002, 14.397], [1.262, 3.009, 12.962], [4.617, 9.408, 18.884], [7.7, 3.299, 12.886], [9.695, 1.618, 16.304], [0.357, 6.815, 14.862], [0.885, 9.727, 16.898], [2.012, 4.724, 17.44], [3.155, 8.282, 15.145]]}, "structure_after_r2SCAN": {"cell_angstrom": [10.5, 10.5, 30.0], "elements": "Si O Si O Si O Si Si O O O Si O Si O O O Si O O O O Si O Si O O O O Si O O O O O O Si Si Si Si Si O O O O O Si O O O O O O O O O Si O O O Si Si O O O Si O Si O O Si Si O O Hf Hf O O Hf O Hf O O O O Hf Hf O Hf O Hf O O Hf O O O O O Hf O Hf O O O O Hf O O O O Hf O O Hf O O Hf Hf O O Hf O Hf Hf O Hf O O O Hf O O O Hf O O O O O O Hf Hf O Ge O V O O O O O O O V O O O O O O V O V O O V Ge O O V", "tags": "010100001111110111111101100110010010111010000111100000100001010011010010121221122121122112221112211121211111221211112211122212121221221222121222111111111111111111111111111", "positions_angstrom": [[3.743, 9.258, 7.355], [4.954, 3.321, 11.203], [0.996, 9.025, 6.513], [2.132, 2.45, 9.876], [5.669, 6.847, 7.521], [3.729, 0.395, 7.568], [1.188, 6.043, 6.194], [9.689, 3.949, 5.963], [8.08, 8.628, 12.224], [1.158, 7.247, 13.294], [10.568, 2.392, 17.969], [8.712, 1.109, 9.413], [1.674, 7.926, 10.643], [2.045, 4.03, 10.241], [6.398, 7.084, 8.946], [8.905, 6.34, 13.443], [3.112, 0.789, 16.405], [3.931, 3.245, 14.549], [0.563, 4.574, 9.853], [8.91, 10.221, 10.243], [4.671, 2.176, 13.581], [1.424, 1.476, 12.173], [3.985, 4.706, 6.315], [8.776, 0.723, 12.689], [1.748, 0.07, 15.859], [5.349, 4.508, 5.39], [6.988, 3.467, 7.223], [8.659, 2.265, 10.574], [3.864, 0.952, 11.352], [10.188, 5.199, 8.628], [9.614, 4.097, 7.59], [0.078, 9.388, 12.181], [8.946, 6.193, 8.913], [3.477, 3.138, 6.554], [2.044, 4.093, 11.895], [4.702, 2.614, 8.636], [5.002, 1.925, 12.004], [8.521, 7.064, 12.07], [4.904, 3.867, 9.682], [4.295, 1.884, 7.251], [7.939, 1.973, 12.041], [2.595, 9.152, 6.206], [4.532, 5.652, 7.566], [8.241, 4.316, 5.257], [0.747, 9.041, 8.124], [3.434, 4.677, 9.697], [0.646, 7.888, 11.897], [7.484, 6.222, 11.174], [9.925, 7.051, 11.258], [8.18, 1.117, 6.219], [0.695, 7.567, 5.847], [9.844, 1.242, 8.228], [0.072, 10.287, 6.025], [0.232, 5.026, 5.376], [1.772, 10.425, 10.047], [2.716, 5.594, 5.79], [6.854, 4.629, 6.072], [5.634, 1.477, 6.439], [7.288, 1.22, 8.63], [6.462, 1.295, 11.809], [9.772, 1.103, 6.577], [9.066, 9.876, 11.845], [5.046, 8.304, 7.018], [3.22, 8.6, 8.748], [6.349, 4.641, 9.486], [7.361, 5.957, 9.596], [6.85, 6.189, 6.582], [1.79, 8.958, 9.399], [0.929, 5.877, 7.805], [10.278, 2.436, 5.779], [2.345, 1.165, 10.84], [7.044, 1.832, 7.134], [4.625, 6.355, 18.921], [3.484, 3.058, 22.857], [3.609, 9.925, 20.645], [2.235, 6.55, 24.444], [6.338, 4.804, 24.868], [4.226, 3.197, 19.109], [3.689, 6.504, 20.68], [1.089, 4.801, 24.87], [2.236, 3.052, 24.444], [4.813, 1.461, 21.022], [8.734, 3.052, 22.858], [10.343, 9.985, 19.247], [4.356, 4.714, 21.26], [10.147, 8.3, 23.34], [7.486, 3.053, 24.444], [7.842, 4.912, 15.964], [3.268, 2.929, 20.832], [1.091, 8.301, 24.864], [4.898, 8.304, 23.339], [6.013, 10.054, 23.054], [4.362, 3.323, 16.074], [4.197, 4.608, 17.612], [2.274, 1.038, 21.078], [1.091, 1.303, 24.867], [8.732, 6.555, 22.857], [1.917, 5.718, 20.094], [6.332, 4.074, 18.037], [6.302, 7.798, 19.216], [3.532, 4.806, 24.816], [0.592, 7.27, 20.344], [0.761, 6.549, 23.054], [8.938, 4.856, 18.526], [7.233, 6.416, 20.306], [9.8, 8.372, 21.29], [8.79, 10.102, 20.627], [8.966, 2.709, 15.616], [0.763, 3.053, 23.053], [3.482, 10.052, 22.856], [7.304, 0.786, 20.045], [10.148, 4.8, 23.341], [4.954, 5.918, 16.122], [2.867, 0.341, 18.883], [0.862, 1.188, 19.654], [4.069, 4.73, 13.858], [8.783, 1.306, 24.815], [2.234, 10.051, 24.441], [9.774, 8.864, 17.534], [1.442, 3.173, 19.951], [8.02, 8.86, 19.016], [10.148, 1.303, 23.34], [6.34, 1.302, 24.869], [7.484, 6.553, 24.443], [6.179, 2.292, 19.601], [3.533, 8.303, 24.814], [0.685, 4.548, 18.74], [3.532, 1.304, 24.809], [10.006, 1.183, 21.099], [8.78, 4.804, 24.812], [4.898, 4.804, 23.34], [9.992, 5.259, 20.81], [8.783, 8.303, 24.816], [8.732, 10.054, 22.858], [8.756, 4.511, 14.21], [6.012, 3.053, 23.055], [3.483, 6.553, 22.857], [6.341, 8.305, 24.866], [10.539, 7.156, 18.516], [0.759, 10.052, 23.054], [7.391, 3.604, 20.468], [4.9, 1.303, 23.338], [7.486, 10.053, 24.445], [6.012, 6.555, 23.052], [8.301, 5.061, 20.334], [8.991, 0.253, 16.858], [5.07, 6.021, 14.443], [0.653, 1.158, 15.348], [10.285, 3.404, 13.246], [2.325, 9.62, 14.627], [2.333, 8.327, 20.565], [2.133, 7.112, 15.724], [9.914, 7.939, 15.764], [4.149, 8.964, 16.497], [4.149, 0.061, 17.689], [4.39, 7.66, 14.033], [10.518, 5.201, 15.172], [7.04, 6.862, 17.579], [4.915, 8.208, 21.135], [6.567, 5.673, 13.947], [5.387, 1.142, 17.855], [7.493, 5.218, 17.514], [2.31, 2.977, 14.449], [1.34, 2.988, 13.023], [4.839, 9.365, 18.952], [7.793, 3.28, 12.941], [9.86, 1.648, 16.471], [0.473, 6.839, 14.913], [1.072, 9.697, 17.012], [2.202, 4.708, 17.603], [3.28, 8.282, 15.219]]}, "run_times": ["melt and quench of 2 cells with the learned potential PET-MAD, 64 runs (171 atoms): 2,425 to 5,981 s each on 4 vCPUs (AMD EPYC, Intel Xeon).", "r²SCAN relaxation, 128 runs (171 atoms): 120 to 1,253 s each on 16 vCPUs (AMD EPYC, Intel Xeon).", "HSE06 single point, 4 runs (171 atoms): 640 to 1,909 s each on 16 vCPUs (AMD EPYC, Intel Xeon)."]}